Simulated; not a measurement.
{"formula": "Cs2NaFeCl6", "space_group": "Fm-3m", "property": "the electronic and static permittivities, Born charges and optical vibrations at Γ", "method": {"name": "the dielectric response, starting from the crystal as relaxed in revPBE", "program": "our DFT code", "run_in": "revPBE", "as_run": ["Our DFT code calculated the response to a field and the vibrations at Γ by perturbation theory in revPBE, for the relaxed crystal, in its magnetic order and averaged over that order's domains."], "by_quantity": ["birefringence: revPBE, of the electrons alone, at long wavelengths; in size", "refractive index: revPBE, of the electrons alone, at long wavelengths"], "in_general": "Perturbation theory gives the electronic permittivity and, except in most magnets, the Born charges. Where it can't take the ground state's functional, another stands in. Harmonic vibrations give the ions' part. Against measurements, r²SCAN's electronic permittivity was typically 5% off (HSE06's 2%), at worst 31% high or 66% low, and the top frequency 3%. Across 120 crystals, r²SCAN's static permittivity was typically 4% off below 20, and 21% above. Our DFT code gives the electrons' response and force constants. A repeat uses VASP. Our own scripts take slopes where runs give only forces or Berry phases, impose symmetry and sum rules, find the modes, and apply Gonze and Lee's formulas.", "caveats": ["In our tests r²SCAN's ε∞ was 7% above measurement in GaAs, but 29% in Cu₂O, whose band edge has d states."]}, "notes": ["Our DFT code calculated the response to a field and the vibrations at Γ by perturbation theory in revPBE, for the relaxed crystal, in its magnetic order and averaged over that order's domains."], "caution": "Some of these results are doubtful; see the notes after them.", "structure": {"cell": {"a": 10.798}, "sites": [["Cs", "8c", 0.25, 0.25, 0.25], ["Na", "4a", 0, 0, 0], ["Fe", "4b", 0.5, 0.5, 0.5], ["Cl", "24e", 0.2731, 0, 0]], "relaxed_in": "revPBE", "starting_structure": "a measured one from the Crystallography Open Database"}, "values": {"electronic_permittivity": 3.15, "static_permittivity": 14.5, "refractive_index": 1.775, "birefringence": 0, "lowest_optical_vibration_at_Γ_in_cm⁻¹": 39, "highest_vibration_at_Γ_without_the_longitudinal_shift_in_cm⁻¹": 251, "highest_vibration_at_Γ_with_the_longitudinal_shift_in_cm⁻¹": 251}, "notes_on_the_results": {"notes": ["Electronic permittivity ε∞, with the ions held: 3.15. Well below the gap and above the vibrations, the mean gives a refractive index of 1.775. In revPBE, whose gaps are usually too narrow, the least direct gap is only 1.01 eV, so the index and the figures that follow from it may be too large. In our tests r²SCAN's ε∞ was 7% above measurement in GaAs, but 29% in Cu₂O, whose band edge has d states.", "Born charges in e, as means over directions: Cs +1.32, Na +1.57, Fe +3.18, Cl −1.23 (principal values −2.08, −0.81 and −0.81).", "Static permittivity, with the ions free and the cell held: 14.5. Of the 11.4 that the ions add to the mean, 6.16 comes from the vibration at 88 cm⁻¹ (kinetic energy 80% Na and 14% Cl), 4.22 from that at 49 cm⁻¹ (52% Cs and 37% Cl) and 0.98 from that at 202 cm⁻¹ (53% Cl and 42% Fe). The polar vibrations' mean frequency, weighted by what each adds and taken over inverse squares, is 66 cm⁻¹.", "Optical vibrations at Γ, without the longitudinal shift, in cm⁻¹: 39 (×3), 40 (×3), 49* (×3), 88* (×3), 92 (×3), 124 (×2), 144 (×3), 162* (×3), 202* (×3), 251. Those marked * are infrared-active. The lowest one's kinetic energy is 100% Cl, and the highest one's 100% Cl. With the field that a long polar wave brings, the polar vibrations reach 246 cm⁻¹ at most, so the highest frequency is still the 251 of one that isn't polar."], "on_the_method": {"caveats": ["In revPBE, whose gaps are usually too narrow, the least direct gap is only 1.01 eV, so the index and the figures that follow from it may be too large."]}}, "run_times": {"this_calculation": ["Our DFT code, revPBE DFPT Γ-point phonons, permittivity and Born charges with their ground state (20 atoms, 36 k-points, 144-point k-mesh for the field's response in a reduced basis, spin-polarised): 17 min on 16 vCPUs (Intel Xeon)."]}}